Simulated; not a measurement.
{"material": "amorphous In₅₈Sn₃₀Ga₁₂ oxide", "family": "amorphous oxide semiconductors", "design": {"base": "In", "second": "Ga", "second_percent": 12, "third": "Sn", "third_percent": 30, "fourth": null, "fourth_percent": 0}, "nominal_atomic_percent": {"Ga": 4.53, "In": 21.89, "O": 62.26, "Sn": 11.32}, "method": "The learned potential PET-MAD-S 1.6 cooled 6 melts of about 98 atoms (starting temperature 3300 to 4000 K) at 73 to 250 K/ps, with its pressure corrected to DFT's, to 45% of their starting temperature, and then to 300 K in a few ps. r²SCAN+rVV10 then relaxed each glass's atoms and volume at 0 K. Springs kept the hot anions from pairing. So fast a quench leaves more disorder than a real glass has, and the composition may really crystallise or unmix. VASP then calculated the cells in r²SCAN+rVV10 at one k-point, without spin. A cell counts as relaxed if no force is over 0.15 eV/Å. A learned potential proposes how the ions follow a strain or a field, and directions in which it slides are pinned. That can leave one cell's modulus a fifth too high. The moduli are Voigt's averages, an upper bound. Neighbours are counted within 1.32 times the cation's usual distance to its three nearest anions, and their means are over the cations. The mean bond length averages each kind of bond's median. The formation energy is from the elements' crystals and molecules, whose runs had their own cutoff and k-meshes, with no correction. The electrons' responses are plain r²SCAN's. ε∞ is from our DFT code, by perturbation theory on a 3×3×3 mesh, with the cells as VASP had relaxed them. The ions' part of κ is VASP's, with Born charges from a finite field at one k-point. The spectrum is VASP's, of independent electrons on a 3×3×3 mesh, with the empty bands raised by HSE06's shift. Tauc's line is fitted where α is 30,000 to 200,000 per cm, and no gap is given where it ends well below the cells' lowest transitions. The index is at 633 nm, from our DFT code's ε∞, with that spectrum's dispersion.", "check_against_measurements": {"summary": "Against measurements on dense films and bulk glasses of oxides and oxynitrides, this method's mean error, and its root-mean-square error in a change, were: density 1% low and 5% (45 cases); Young's modulus 18% low and 21% (29 cases); index 1% high and 3% (34 cases); dielectric constant κ 3% low and 37% (76 cases); Tauc gap 13% low and 23% (31 cases, and 1 with no value). Over amorphous materials of all sorts, they were 1% high and 2% for 50 bond lengths, and 1% high and 13% for 53 coordination numbers. No formation energy or thermal conductivity was compared. Those cases had ε∞ from VASP's finite field at one k-point, so the index and κ with our DFT code's ε∞ haven't been compared with measurements.", "properties": {"density": {"bar": "met", "least_change_taken_as_resolved": "12%"}, "Young's modulus": {"bar": "missed, with an error in a change of 21% (23% among films), against a bar of 11% and 64% for predicting no change", "least_change_taken_as_resolved": "26%"}, "refractive index": {"bar": "missed, with an error in a change of 4.1% among films, against a bar of 3.5% and 19% for predicting no change", "least_change_taken_as_resolved": "7%"}, "dielectric constant κ": {"bar": "missed, with an error in a change of 37% (45% among films), against a bar of 15% and 90% for predicting no change", "least_change_taken_as_resolved": "57%"}, "mean bond length": {"bar": "missed, with an error in a change of 2.7% among films, against a bar of 2% and 22% for predicting no change", "least_change_taken_as_resolved": "4%"}, "mean coordination number": {"bar": "missed, with an error in a change of 13% (15% among films), against a bar of 10% and 69% for predicting no change", "least_change_taken_as_resolved": "17%"}}}, "density_g_per_cm3": {"mean": 6.602, "standard_error": 0.044, "cells": 6}, "youngs_modulus_gpa": {"mean": 109.481, "standard_error": 4.937, "cells": 5}, "refractive_index": {"mean": 2.155, "standard_error": 0.006, "cells": 4}, "static_dielectric_constant": {"mean": 15.214, "standard_error": 0.51, "cells": 4}, "mean_coordination": {"mean": 5.556, "standard_error": 0.047, "cells": 6}, "mean_bond_length_angstrom": {"mean": 2.098, "standard_error": 0.004, "cells": 6}, "formation_energy_ev_per_atom": {"mean": -1.795, "standard_error": 0.005, "cells": 6}, "reuss_lower_bound_on_youngs_modulus_gpa": 98.386, "neighbours": {"Ga": {"O": {"number": 4.667, "median_distance_angstrom": 1.885}}, "In": {"O": {"number": 5.667, "median_distance_angstrom": 2.155}}, "O": {"Ga": {"number": 0.342, "median_distance_angstrom": 1.885}, "In": {"number": 1.986, "median_distance_angstrom": 2.155}, "Sn": {"number": 1.038, "median_distance_angstrom": 2.059}}, "Sn": {"O": {"number": 5.701, "median_distance_angstrom": 2.059}}}, "notes_on_the_results": {"remarks": ["1 of the 6 melts showed Bragg peaks at first, and ended amorphous only when cooled again, faster.", "Cell 4 gave no elastic constants. They came out unstable, which this method's noise can cause.", "HSE06's highest filled and lowest empty levels at Γ, which may be a defect's, lie 2.16, 2.38, 2.19, 1.91 eV apart in the cells. It puts the six levels on each side of the gap 1.10 eV further apart, on average, than r²SCAN does.", "No Tauc gap is given, since the fitted line ends below the cells' lowest transitions.", "The cells' own indices are 2.170, 2.156, 2.141, 2.155, and those cells' mean density is 6.641 g/cm³."]}, "run_times": ["r²SCAN response to a field in our DFT code, 4 runs (98 to 101 atoms): 27 to 37 s each on one H100."]}